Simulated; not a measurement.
{"subject": "Diffusion of one Os adatom on Ag(111)", "series": ["Adatoms on Ag(111), in which the adatom changes", "Os adatoms on metals' close-packed faces, in which the substrate's metal changes"], "substrate": "The cell has Ag₆₄ and one adatom, in 11.53 × 11.53 Å at 60°, and is 22.6 Å high. It was cut from the fcc crystal (a = 4.077 Å in r²SCAN+rVV10), with close-packed rows along x, and its lowest 32 atoms are held. The clean slab was relaxed in each semilocal method, also from one random shake, which found nothing lower by over 0.02 eV. No other reconstruction was tried, whatever the real face does.", "method": {"r²SCAN+rVV10": "Plane-wave PAW in the DFT code, with a cutoff of 570 eV (the middle of a smooth one), 3 × 3 k-points centred on Γ, Gaussian smearing of 0.15 eV extrapolated to zero, and a dipole correction. Spin is collinear, with a free moment. Each site and saddle is converged to 0.03 eV/Å on DFT's own forces, and each saddle's DFT curvature along its path is negative or nearly zero, unless a doubt says otherwise. Forces had an SCF tolerance of 1e-6 eV an atom, which is looser than the default. Each energy had the default, and the program's search for lower electronic states.", "PBEsol": "Converged in the same way at its own lattice constant (-0.6%), with a cutoff of 420 eV. Its points began at r²SCAN+rVV10's, and it had no search of its own for other sites or paths.", "RPBE": "Converged in the same way at its own lattice constant (+3.3%), with a cutoff of 420 eV. Its points began at r²SCAN+rVV10's, and it had no search of its own for other sites or paths.", "search": "The learned potential PET-MAD-S v1.6.0 and then PET-OMat-S v1.0.0, corrected to this case's 15 r²SCAN+rVV10 points, proposed the structures. From 6 unlike places it found 2 sites and traced 1 path between sites, and 4 exchanges with one surface atom, of which DFT followed the lowest if it came within about 0.6 eV of the hops. Every energy here is DFT's, but which sites a saddle joins, and the stability of each point in other directions, rest on that corrected potential. An exchange that DFT didn't follow can still end far below the adatom's lowest site.", "left_out": "The energies have no zero-point or thermal part, and no spin–orbit coupling. The cell is neutral, and the surface has no defects but those named."}, "known_errors": ["Against 87 measured barriers on flat faces, mostly of metals, r²SCAN+rVV10's median error is 26% (0.08 eV), more often too high than too low, which misses our mark of 20%. Between cases that share an adatom or a substrate and differ by over 0.1 eV, it has the right order in 169 of 186 pairs, with a mean error of 47% of the mean difference. The measurements have errors too, and those of different laboratories sometimes differ severalfold. On the 67 that all three have, the median errors are 25% in r²SCAN+rVV10, 26% in PBEsol and 19% in RPBE.", "Against 26 measured adsorption energies of metal atoms, nearly all on metals, r²SCAN+rVV10's median error is 26% (0.53 eV; always guessing the measured median gives 15%), and it binds too strongly in 21. That misses our mark of 10%.", "A harder search from other starts, begun on another potential, was made for 24 random cases of this sort. It changed none of 31 barriers by over 0.03 eV, and 2 more had a value in only one of the searches. Rearranged structures are only met by chance, and it met one over 0.1 eV below the usual search's lowest in 1 of those cases. In one its lowest site was 1.6 eV (20%) higher.", "In 15 random cases on flat metals, two more layers with a finer k-mesh and more vacuum changed barriers by a mean of 0.01 eV (2% of their mean size) and at most 0.03 eV, and adsorption energies by a mean of 0.04 eV (1% or less of their mean size) and at most 0.14 eV. In 1 case the larger cell gave no barrier. In one more the two cells' lowest sites were unlike structures, 2.8 eV apart.", "In 11 random cases on flat metals, a wider cell changed barriers by a mean of 0.01 eV (3% of their mean size) and at most 0.07 eV, and adsorption energies by a mean of 0.04 eV (1% of their mean size) and at most 0.11 eV. In one more the two cells' lowest sites were unlike structures, 1.1 eV apart."], "meanings": "An adsorption energy is from the clean slab and the free atom, and is negative where the atom binds. A barrier for hopping is the highest saddle on the lowest route that was found from the adatom's lowest site to a copy of it, less that site's energy. A structure counts as rearranged, and not as a site, if an atom of the slab has left its place, or if the adatom lies over 2 Å below where it would touch the slab from above (by covalent radii).", "energies_eV": {"barrier for hopping, in the easiest direction": {"r²SCAN+rVV10": 0.055, "PBEsol": 0.036, "RPBE": 0.033}, "adsorption energy": {"r²SCAN+rVV10": -2.938, "PBEsol": -3.294, "RPBE": -2.142}}, "agreement_between_methods": ["The barrier for hopping spans 0.022 eV among these 3 methods, or 53% of their mean size.", "The adsorption energy spans 1.152 eV among these 3 methods, or 41% of their mean size.", "They agree on the sign of each energy that more than one of them gives."], "rates_per_second": {"about": "At 25, 100, 250 and 400 °C, for crossing one copy of that saddle from the site that its barrier counts from, by transition-state theory with no tunnelling or recrossing. Every method takes r²SCAN+rVV10's prefactors, which treat the adatom alone, on a held slab, as a quantum harmonic oscillator. The prefactors haven't been checked against measurements, and an error of 0.1 eV in a barrier changes a rate 49-fold at 25 °C and 5.6-fold at 400 °C.", "hopping, in the easiest direction": {"prefactor": "1.4e12, 1.4e12, 1.4e12, 1.4e12 (from vibrations of 1.8, 1.9 and 3.3 THz at the site, and 2.4 and 3.3 THz across the saddle)", "note": "The barrier is under 3 kT from 25 °C in r²SCAN+rVV10, PBEsol and RPBE. The motion is then no longer by separate hops, and the rate is only a scale.", "r²SCAN+rVV10": "1.6e11, 2.5e11, 4.1e11, 5.4e11", "PBEsol": "3.4e11, 4.6e11, 6.3e11, 7.5e11", "RPBE": "3.9e11, 5.0e11, 6.7e11, 7.9e11", "fastest_over_slowest": "2.4, 2, 1.6, 1.5"}}, "routes_in_r²SCAN+rVV10": {"barrier for hopping, in the easiest direction": "Routes of this height span the whole plane. On the corrected potential one of them has 2 moves, of 1.7 and 1.7 Å, and advances by (2.9, 0.0) Å."}, "sites_and_saddles_in_r²SCAN+rVV10": {"lowest site": {"place": "an fcc hollow (above no atom of the second layer)", "nearest_neighbours_A": "3 Ag at 2.66", "height_over_the_clean_slab's_outermost_atom_A": 1.97, "most_displaced_atom_of_the_slab": "Ag, by 0.10 Å", "adatom's_Bader_charge_e": -0.03, "adatom's_Hirshfeld_moment_muB": 3.03, "cell's_moment_muB": 3.02, "change_in_the_work_function_eV": -0.17, "atoms_around_the_adatom_A": "Os 0.00 0.00 0.00; Ag -1.52 -0.88 -2.00; Ag 0.00 1.75 -2.00; Ag 1.52 -0.88 -2.00; Ag -2.88 1.66 -1.95; Ag 0.00 -3.33 -1.95; Ag 2.88 1.66 -1.95"}, "saddle of the hop": {"energy_over_the_lowest_site_eV": 0.055, "place": "0.3 Å from a bridge", "nearest_neighbours_A": "2 Ag at 2.61, 1 Ag at 2.82", "height_over_the_clean_slab's_outermost_atom_A": 1.92, "most_displaced_atom_of_the_slab": "Ag, by 0.20 Å", "adatom's_Bader_charge_e": -0.04, "adatom's_Hirshfeld_moment_muB": 2.96, "cell's_moment_muB": 2.97, "change_in_the_work_function_eV": -0.15, "adatom's_rough_share_of_the_motion_along_the_path": 0.8, "atoms_around_the_adatom_A": "Os 0.00 0.00 0.00; Ag -0.56 -1.53 -2.03; Ag 1.05 1.25 -2.03; Ag -1.88 1.09 -1.79; Ag 2.31 -1.33 -1.80; Ag -3.40 -1.40 -1.93; Ag -0.49 3.64 -1.93"}, "other site 1": {"energy_over_the_lowest_site_eV": 0.024, "place": "an hcp hollow (above an atom of the second layer)", "nearest_neighbours_A": "3 Ag at 2.66", "height_over_the_clean_slab's_outermost_atom_A": 1.98, "most_displaced_atom_of_the_slab": "Ag, by 0.09 Å", "adatom's_Bader_charge_e": -0.03, "adatom's_Hirshfeld_moment_muB": 3.03, "cell's_moment_muB": 3.01, "change_in_the_work_function_eV": -0.16, "atoms_around_the_adatom_A": "Os 0.00 0.00 0.00; Ag 1.52 0.87 -2.00; Ag -1.52 0.87 -2.00; Ag 0.00 -1.75 -2.00; Ag 0.00 3.33 -1.97; Ag 2.88 -1.66 -1.97; Ag -2.88 -1.66 -1.97"}}, "clean_surface": {"work_function_eV": {"r²SCAN+rVV10": 4.53, "PBEsol": 4.61, "RPBE": 4.25}, "top_layer's_d_band_centre_from_the_Fermi_level_eV": {"r²SCAN+rVV10": {"Ag": -4.45}}}, "free_atom": {"moment_muB": {"r²SCAN+rVV10": 4.0, "PBEsol": 4.0, "RPBE": 4.0}}, "run_times": ["r²SCAN+rVV10 relaxation of a bulk metal in the DFT code (1 atoms): 8 s on 8 vCPUs (AMD EPYC).", "r²SCAN+rVV10 relaxation of a clean slab (64 atoms): 305 s on 16 vCPUs (AMD EPYC).", "search for sites and paths on the learned potential PET-MAD-S v1.6.0 (65 atoms): 405 s on 8 vCPUs (AMD EPYC).", "r²SCAN+rVV10 single points that steer the search in the DFT code, 5 runs (65 atoms): 16 to 26 s each on one H100.", "search for sites and paths on the learned potential PET-OMat-S v1.0.0, corrected to the DFT points so far, 4 runs (65 atoms): 60 to 166 s each on 8 vCPUs (AMD EPYC).", "r²SCAN+rVV10 points that settle a minimum, and its search for lower states, in the DFT code, 2 runs (65 atoms): 47 to 49 s each on one H100.", "r²SCAN+rVV10 points that settle a saddle, and its search for lower states, in the DFT code (65 atoms): 51 s on one H100.", "r²SCAN+rVV10 single point of a clean slab, with the search for lower states, in the DFT code (64 atoms): 493 s on 16 vCPUs (Intel Xeon).", "r²SCAN+rVV10 states of a free atom in the DFT code (1 atoms): 363 s on 8 vCPUs (AMD EPYC).", "r²SCAN+rVV10 single points for the adatom's vibrations in the DFT code, 2 runs (65 atoms): 45 to 47 s each on one H100.", "PBEsol relaxation of a bulk metal in the DFT code (1 atoms): 8 s on 8 vCPUs (AMD EPYC).", "PBEsol relaxation of a clean slab, 2 runs (64 atoms): 17 to 150 s each on 16 vCPUs (AMD EPYC).", "PBEsol single point of a clean slab, with the search for lower states, in the DFT code (64 atoms): 175 s on 16 vCPUs (AMD EPYC).", "PBEsol states of a free atom in the DFT code (1 atoms): 23 s on 8 vCPUs (AMD EPYC).", "PBEsol points that settle a minimum, and its search for lower states, in the DFT code, 2 runs (65 atoms): 30 to 31 s each on one H100.", "PBEsol points that settle a saddle, and its search for lower states, in the DFT code (65 atoms): 43 s on one H100.", "RPBE relaxation of a bulk metal in the DFT code (1 atoms): 8 s on 8 vCPUs (AMD EPYC).", "RPBE relaxation of a clean slab, 2 runs (64 atoms): 17 to 169 s each on 16 vCPUs (AMD EPYC).", "RPBE single point of a clean slab, with the search for lower states, in the DFT code (64 atoms): 179 s on 16 vCPUs (AMD EPYC).", "RPBE states of a free atom in the DFT code (1 atoms): 55 s on 8 vCPUs (AMD EPYC).", "RPBE points that settle a minimum, and its search for lower states, in the DFT code, 2 runs (65 atoms): 31 to 33 s each on one H100.", "RPBE points that settle a saddle, and its search for lower states, in the DFT code (65 atoms): 40 s on one H100."]}